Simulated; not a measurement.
{"step": "As–H + H′₂ → As–H′ + HH′", "site": "a dangling bond on As, backed by one As, one Ga and one In", "place": "1.4 Å into the In₀.₅Ga₀.₅As from interface 2, the lower As-terminated (001) face of In₀.₅Ga₀.₅As under Al₂O₃", "stack": "Al₂O₃ on As-terminated In₀.₅Ga₀.₅As(001)", "series": ["a molecule that takes the H off one passivated site (at H108, a dangling bond on As, backed by one As, one Ga and one In) in a stack of Al₂O₃ on As-terminated In₀.₅Ga₀.₅As(001), by the molecule", "the step X–H + H′₂ → X–H′ + HH′ (X is the site's own atom), at the dangling bonds in a stack of Al₂O₃ on As-terminated In₀.₅Ga₀.₅As(001)"], "model": "The clean cell has 247 atoms and is 11.8 × 11.7 Å in the plane. It repeats 20 Å of In₀.₅Ga₀.₅As and 12 Å of amorphous Al₂O₃, with no vacuum. The cell is a periodic stack of 20 Å of In₀.₅Ga₀.₅As(001), at its own r²SCAN lattice in the plane, and 12 Å of amorphous Al₂O₃, of about 3.2 g/cm³. The alloy is ordered, with In and Ga in alternate planes that are normal to the interface. The channel's two faces have 13 As–Al and 4 As–H bonds, and 4 As–As between their own atoms. The film has just enough oxygen to close every shell. The learned potentials NEP89 and PET-MAD melted the film and cooled it over about 110 ps, with restraints that kept the faces' chosen bonds, the layers and a small dipole, and kept it from crystallising. It was chosen from several such quenches for a clean gap and a weak field in the channel, in r²SCAN. r²SCAN made and undid 12 defects in it, to let it settle, and relaxed its atoms and its period. A real interface has many local structures, and this is only one model. Its faces' As was allowed to bond to the film's metal but not to O, which sets a large dipole. Seven As atoms there are threefold. In HSE06 the film's bands, and probably its defects' levels with them, lie 1.7 eV lower against the channel than on a cation-terminated (001) face, and the barrier for electrons is 1.1 eV in place of 2.8. Measured barriers are nearer the latter.", "method": "Plane-wave PAW DFT in our DFT code, with waves that fade out about a cutoff of 510 eV and end at 561, the one k-point (¼, ¼, ¼) and 0.01 eV of Gaussian smearing. A model of springs sketched routes for this step, with its possible partners and the sides from which they meet. PET-MAD and another learned potential followed those, and proposed 2 routes. The meta-GGA r²SCAN took a single point at each one's top, and relaxed the ends of each, with all atoms free in a fixed lattice. It ran a climbing-image nudged elastic band of five inner images on 2 of them, and the one with about the lowest top is given, with a preference for the named bonds and for low ends. The screened hybrid HSE06 then relaxed that route's ends and band again. The values in the double range-separated hybrid HISS are single points on HSE06's structures. The values in r²SCAN+rVV10 and the GGA RPBE are single points on r²SCAN's structures. The periodic images of each stage's fitted dipole are removed by this study's own model of layered dielectrics. Every functional's start, top and end were solved with a search for lower electronic states. This is one step at one site of one model, and another mechanism can be lower. The energies have no vibrations, tunnelling or temperature.", "known_errors": "Against 10 measured activation energies of H₂'s reaction with dangling bonds and of the H's loss, with zero-point terms, HSE06 was 0.35 eV off on average (16% of their size). That missed our marks, but beat predicting no change between like cases. The others' mean misses were: HISS 0.36 eV (17%), r²SCAN 0.39 eV (18%). At the Si and Ge of a channel, its barriers counted from H₂ in the gas were on average 0.33 eV too low (21%), and its energies to free an H atom 0.48 eV too high (18%). Some of the measured barriers count from H₂ dissolved in the oxide, which could move that first error by 0.1 eV (6%) either way. Those are all in Si, SiGe, SiC or SiO₂, and no other material's, passivant's or step's energy was checked. In 162 cases drawn at random, a wider search from another seed found a top over 0.1 eV lower in r²SCAN for 11, by up to 1.05 eV (65% of its barrier). In 124 cases, VASP's r²SCAN barrier on the same structures differed by 0.01 eV on average (0.9%).", "notes": ["In HSE06 and r²SCAN the program warned that an end may lie above its minimum, which would make the barrier from it too low.", "In HSE06 the path passes a well of at least 0.58 eV, so it is more than one step, and only one of its tops was climbed.", "In HSE06 the path dips at least 0.39 eV under its start on that side of the top, so the barrier from that dip is higher.", "In r²SCAN the path passes a well of at least 0.64 eV, so it is more than one step, and only one of its tops was climbed.", "In r²SCAN the path dips at least 0.40 eV under its start on that side of the top, so the barrier from that dip is higher."], "conventions": "The reaction energy is the end's less the start's. Each is this route's own local minimum, with the reactants or the products side by side, and their lowest form can lie well under it. Atoms keep their numbers in the clean stack, but for added ones and the site's own H, which follow those, and z runs across the layers. Each near atom is given in one periodic image, so a bond may cross the cell's edge. An IAO charge is an atom's charge in our DFT code's intrinsic atomic orbitals.", "bonds_in_HSE06": {"broken": ["As8–H248", "H249–H250"], "formed": ["As8–H249", "H248–H250"]}, "barrier_eV": {"HSE06": 0.88, "HISS": 1.04, "r²SCAN": 0.78, "r²SCAN+rVV10": 0.76, "RPBE": 0.64}, "reverse_barrier_eV": {"HSE06": 0.88, "HISS": 1.04, "r²SCAN": 0.78, "r²SCAN+rVV10": 0.76, "RPBE": 0.64}, "reaction_energy_eV": {"HSE06": 0.0, "HISS": 0.0, "r²SCAN": 0.0, "r²SCAN+rVV10": 0.0, "RPBE": 0.0}, "eV over the neutral passivated site alone and H₂ in the gas": {"start": {"HSE06": 0.21, "HISS": 0.16, "r²SCAN": 0.15, "r²SCAN+rVV10": 0.04, "RPBE": 0.47}, "top": {"HSE06": 1.09, "HISS": 1.2, "r²SCAN": 0.92, "r²SCAN+rVV10": 0.81, "RPBE": 1.11}, "end": {"HSE06": 0.21, "HISS": 0.16, "r²SCAN": 0.15, "r²SCAN+rVV10": 0.04, "RPBE": 0.47}}, "agreement_of_the_functionals": {"spread_of_the_barrier": "0.40 eV, or 45% of HSE06's barrier", "all_give_the_reaction_energy_one_sign": true}, "paths": {"HSE06": {"distance_along_it_angstrom": [0.0, 1.93, 3.48, 5.34, 7.08, 8.86, 9.96], "uncorrected_energy_eV": [0.0, 0.19, 0.05, -0.39, 0.88, 0.05, 0.0], "lengths_angstrom": {"As8–H248": [1.5, 1.5, 1.84, 2.5, 2.64, 2.87, 3.27], "As8–H249": [3.09, 3.17, 3.24, 3.19, 1.72, 1.5, 1.5], "H248–H250": [2.46, 1.83, 0.91, 0.75, 0.75, 0.75, 0.75], "H249–H250": [0.75, 0.78, 2.17, 2.6, 2.53, 2.67, 2.34]}}, "r²SCAN": {"distance_along_it_angstrom": [0.0, 2.02, 3.54, 5.6, 7.3, 8.79, 9.84], "uncorrected_energy_eV": [0.0, 0.24, 0.02, -0.4, 0.78, 0.1, 0.0], "lengths_angstrom": {"As8–H248": [1.5, 1.5, 1.86, 2.57, 2.64, 2.88, 3.28], "As8–H249": [3.1, 3.18, 3.28, 3.19, 1.7, 1.5, 1.5], "H248–H250": [2.44, 1.83, 0.89, 0.75, 0.74, 0.74, 0.75], "H249–H250": [0.75, 0.79, 2.21, 2.67, 2.52, 2.56, 2.33]}}}, "hydrogen's_vibrations_in_r²SCAN": {"moving_atoms_with_all_others_held": ["H248", "H249", "H250"], "harmonic_modes_per_cm": {"start": [193, 336, 378, 485, 505, 567, 643, 2256, 4272], "top": ["589i", 214, 292, 379, 433, 534, 754, 1166, 4349], "end": [193, 337, 378, 484, 505, 566, 643, 2256, 4270]}, "zero_point_energy_to_add_eV": {"barrier": {"H": -0.094, "D": -0.066}, "reverse_barrier": {"H": -0.094, "D": -0.066}, "reaction_energy": {"H": 0.0, "D": 0.0}}}, "rates": {"about": "Estimates as (kT/h) exp(−barrier/kT), with any zero-point term above, and with no entropy or tunnelling. They are for atoms that already lie as at that end, so the supply of a reactant isn't in them. A barrier under 0.15 eV has none, nor has a path with no top between its ends, or an end that is held or that lies over a dip. The isotope ratio is from the harmonic partition functions of the modes above. An error of 0.1 eV is a factor of 18 at 125 °C, and of 6 at 400 °C.", "reverse at 125 °C": {"log10_per_second": {"HSE06": 3.0, "HISS": 0.9, "r²SCAN": 4.2, "r²SCAN+rVV10": 4.5, "RPBE": 6.0}, "spread_in_decades": 5.1, "rate_over_that_with_D_for_every_moving_H": 2.5}, "reverse at 400 °C": {"log10_per_second": {"HSE06": 7.3, "HISS": 6.1, "r²SCAN": 8.0, "r²SCAN+rVV10": 8.2, "RPBE": 9.1}, "spread_in_decades": 3.0, "rate_over_that_with_D_for_every_moving_H": 1.8}}, "electrons_in_HSE06": {"gap of In₀.₅Ga₀.₅As, eV": 0.52, "start": {"iao_charges": {"H248": 0.01, "H249": 0.01, "H250": 0.0, "As8": 0.1}}, "top": {"iao_charges": {"H248": -0.01, "H249": 0.02, "H250": 0.02, "As8": -0.06}}, "end": {"iao_charges": {"H248": 0.0, "H249": 0.01, "H250": 0.01, "As8": 0.1}}}, "ends_in_HSE06": {"start": [{"atom": "H248", "bonds_angstrom": {"As8": 1.5}}, {"atom": "H249", "bonds_angstrom": {"H250": 0.75}}, {"atom": "H250", "bonds_angstrom": {"H249": 0.75}}, {"atom": "As8", "bonds_angstrom": {"H248": 1.5, "As7": 2.465, "Ga14": 2.553, "In11": 2.671}, "bond_angles_degrees": [96.5, 102.6, 107.6, 112.4, 117.4, 117.9]}], "end": [{"atom": "H248", "bonds_angstrom": {"H250": 0.75}}, {"atom": "H249", "bonds_angstrom": {"As8": 1.5}}, {"atom": "H250", "bonds_angstrom": {"H248": 0.75}}, {"atom": "As8", "bonds_angstrom": {"H249": 1.5, "As7": 2.465, "Ga14": 2.553, "In11": 2.671}, "bond_angles_degrees": [96.5, 102.6, 107.7, 112.3, 117.4, 117.9]}]}, "near_atoms_in_HSE06_angstrom": {"start": {"H250": [-0.23, 0.03, 0.18], "H248": [-2.59, 0.61, 0.52], "O131": [1.7, -0.39, -1.36], "H249": [-0.26, 0.71, 0.49], "O159": [0.37, 2.3, -1.63], "O156": [-1.62, -2.08, -1.16], "O136": [-0.8, 0.42, -2.72], "Al124": [1.04, 0.72, -2.66], "Al218": [2.96, 0.44, -0.41], "Al182": [-1.32, 1.99, -2.0], "Al118": [-0.2, -3.11, -0.65], "As3": [-0.01, -2.82, 1.77], "As8": [-2.96, 0.37, 1.95], "Al173": [-1.37, -1.28, -2.75], "In11": [-0.85, -0.72, 3.16], "As1": [0.31, 3.22, 1.49], "Al130": [1.45, 3.37, -0.65], "O167": [-3.56, -0.37, -1.6], "O241": [-2.9, 2.28, -1.28], "Al111": [-3.52, -1.98, -0.89], "As7": [-4.41, -1.58, 1.54], "Al233": [-4.26, 1.18, -1.73], "Ga14": [-4.01, 2.43, 3.04]}, "top, those over 0.1 Å from the start": {"H250": [0.0, 0.0, 0.0], "H248": [-0.72, 0.04, 0.2], "H249": [-1.44, 1.73, 1.16], "As8": [-2.64, 0.72, 1.87], "As1": [0.16, 3.12, 1.48], "O167": [-3.49, -0.4, -1.71], "As7": [-4.21, -1.34, 1.48], "Ga14": [-3.91, 2.45, 3.1]}, "end, those over 0.1 Å from the start": {"H250": [-0.25, 0.71, 0.48], "H248": [-0.23, 0.02, 0.18], "H249": [-2.59, 0.61, 0.51]}}, "other_routes_in_r²SCAN": ["Its top lies 0.00 eV over the given one's, and in it As1–H249 also breaks and H249–H250 doesn't change as named."], "run_times": ["r²SCAN relaxation in our DFT code (247 atoms): 162 s on 16 vCPUs (AMD EPYC).", "r²SCAN single point with a search for lower states in our DFT code, 4 runs (247 to 249 atoms): 108 to 488 s each on 32 vCPUs (AMD EPYC, Intel Xeon).", "sketches of the reaction's routes from a model of springs: 4 s on 2 vCPUs (Intel Xeon).", "searches for saddles and their ends with a learned potential, and not DFT (249 atoms): 31 s on one shared H100.", "r²SCAN single point in our DFT code, 2 runs (249 atoms): 84 to 107 s each on 16 vCPUs (AMD EPYC, Intel Xeon).", "r²SCAN relaxation of a reaction's end in our DFT code, 7 runs (249 atoms): 162 to 876 s each on 16 vCPUs (AMD EPYC, Intel Xeon).", "search of the reaction's routes with the learned potential PET-MAD (249 atoms): 1,015 s on 16 vCPUs (AMD EPYC).", "r²SCAN elastic band in our DFT code, 2 runs (249 atoms): 811 to 2,941 s each on 32 vCPUs (AMD EPYC, Intel Xeon).", "HSE06 relaxation in our DFT code (247 atoms): 280 s on 32 vCPUs (AMD EPYC).", "HSE06 single point with a search for lower states in our DFT code (247 atoms): 54 s on one H200.", "HSE06 relaxation of a reaction's end in our DFT code, 2 runs (249 atoms): 383 to 599 s each on 32 vCPUs (Intel Xeon).", "HSE06 elastic band in our DFT code (249 atoms): 145 s on one H100.", "HSE06 single point with a search for lower states in our DFT code, 3 runs (249 atoms): 53 to 54 s each on one H100.", "HISS single point with a search for lower states in our DFT code, 3 runs (249 atoms): 67 to 95 s each on one H100.", "HISS single point with a search for lower states in our DFT code (247 atoms): 81 s on one H200.", "RPBE single point with a search for lower states in our DFT code, 4 runs (247 to 249 atoms): 78 to 215 s each on 32 vCPUs (AMD EPYC, Intel Xeon).", "r²SCAN+rVV10 single point with a search for lower states in our DFT code, 4 runs (247 to 249 atoms): 88 to 335 s each on 32 vCPUs (AMD EPYC, Intel Xeon).", "r²SCAN displacements of hydrogen in our DFT code, 3 runs (249 atoms): 843 to 2,262 s each on 16 vCPUs (AMD EPYC, Intel Xeon)."]}